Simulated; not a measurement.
{"formula": "Sr3Ga4O9", "space_group": "P-1", "property": "point defect", "of": {"defect": "interstitial Ga"}, "method": {"name": "r²SCAN supercell at one k-point, searched from several starting structures in PBEsol, corrected for its size, and set against HSE06's band edges, with the energies of the states that are stable or nearly so from a larger supercell of 256 atoms", "program": "VASP 6.6.1, with our DFT code for the band edges and the permittivity, and pydefect 0.10.1 for the correction", "known_error": "This sort of defect wasn't checked systematically, but donors' levels deeper than 0.1 eV were 0.4 eV from measured ones on average, and anion vacancies' 0.6 eV; formation energies were 0.5 eV off for Schottky and Frenkel pairs, nearly all in halides, and a like calculation of neutral oxygen vacancies was 0.8 eV off; those tests had no larger supercell."}, "notes": ["Charges from +3 to +1 were calculated, in a supercell of 96 atoms whose images lie 11.8 Å apart. There, at one mean-value k-point, away from Γ, VASP relaxed 52 defect structures with PBEsol, and then, with r²SCAN, the best at each charge that the defect held. A relaxation stops, often at its first step in the second functional, once it is predicted to gain under 4 meV more in the first or 8 meV in the second, and that gain is counted. One that runs out of steps may have up to 50 meV left. The size correction (after Kumagai and Oba) uses a static permittivity of 8.3 to 10.1 by axis.", "The remaining notes are on the crystal's structure and ground state.", "The gap in r²SCAN is typically 20 to 30% too narrow, by our tests."], "caution": "Some of these results are doubtful; see the notes after them.", "values": {"host_band_gap_eV": 4.64, "stable_charges": [3, 1], "further_charges_may_be_stable": true, "transition_levels": [{"charges": "+3/+1", "above_valence_band_eV": 2.45, "below_conduction_band_eV": 2.19}], "formation_energy_with_fermi_level_at_valence_band_top_eV": {"+3": -6.87, "+2": -4.21, "+1": -1.97}, "formation_energy_with_fermi_level_in_mid_gap_eV": 0.08, "growth_for_these_energies": {"favours_the_defect": "most", "chemical_potentials_from_elements_at_0_K_eV": {"Ga": 0.0}, "in_equilibrium_with": ["elemental Ga"]}, "opposite_growth": {"chemical_potentials_from_elements_at_0_K_eV": {"Ga": -4.06}, "in_equilibrium_with": ["O₂ gas at 1000 K and 1 bar", "solid Sr₂Ga₂O₅ from the Materials Project"], "adds_to_formation_energy_eV": 4.06}, "capture_of_a_carrier": {"charge_before": 2, "captures": "electron", "zero_phonon_line_eV": 2.4, "relaxation_energy_eV": 1.15, "mean_phonon_energy_meV": 47, "huang_rhys_factor": 24.5, "classical_barrier_to_nonradiative_capture_eV": 0.34, "emission_peak_if_radiative_eV": 1.25, "emission_width_at_300_K_eV": 0.64}}, "structure": {"cell": {"a": 6.752, "b": 8.037, "c": 9.721, "alpha": 85.1, "beta": 72.56, "gamma": 74.36}, "sites": [["Sr", "2i", 0.0587, 0.0521, 0.1889], ["Sr", "2i", 0.1855, 0.5684, 0.177], ["Sr", "2i", 0.3132, 0.2148, 0.4605], ["Ga", "2i", 0.2511, 0.7496, 0.4434], ["Ga", "2i", 0.3355, 0.5515, 0.7336], ["Ga", "2i", 0.3906, 0.1709, 0.8006], ["Ga", "2i", 0.4388, 0.8055, 0.919], ["O", "2i", 0.0195, 0.8168, 0.3761], ["O", "2i", 0.206, 0.3734, 0.7632], ["O", "2i", 0.2171, 0.7409, 0.6383], ["O", "2i", 0.2425, 0.0155, 0.8984], ["O", "2i", 0.292, 0.2423, 0.2027], ["O", "2i", 0.3016, 0.6359, 0.9123], ["O", "2i", 0.377, 0.5223, 0.371], ["O", "2i", 0.4104, 0.801, 0.1143], ["O", "2i", 0.4368, 0.8973, 0.3849]], "relaxed_in": "r²SCAN", "starting_structure": "a calculated one from the Materials Project"}, "ground_state": {"method": "r²SCAN", "program": "our DFT code", "energy_above_hull_meV_per_atom": 0, "magnetic_order": "none"}, "notes_on_the_results": {"notes": ["Aligned by the mean electrostatic potential, HSE06's valence-band top lies 0.77 eV below r²SCAN's, and its conduction-band bottom 0.33 eV above r²SCAN's, whose gap is 3.53 eV with the supercell's settings. Unless it is said below, a deep level stays put while those edges move, so its depth changes by that edge's shift.", "With r²SCAN, VASP also relaxed the states that are stable or nearly so in a larger supercell, of 256 atoms whose images lie 15.7 Å apart, and corrected them likewise. That changed their energies by +0.13 eV at +3, +0.08 eV at +2 and +0.12 eV at +1. The results include those changes, while the structures, the relaxation that follows a capture and any other state's energy are the first cell's. Counting from the valence-band top, the first cell alone gave (+3/+1) at 2.46 eV; (+1/0) shallow, about 0.06 eV from the conduction-band bottom by a hydrogen-like model. Not all of that is settled. A still larger cell might move the formation energy by up to as much again, either way.", "The level (+3/+1) takes more than one electron at once (negative U), and there the charge +2 lies 0.22 eV higher.", "At a charge of +3, it has 5 O at 1.87 to 2.16 Å, and one Sr atom has moved 0.8 Å away from it. At a charge of +1, it has 3 O at 1.91 to 2.13 Å, and one Ga atom has moved 1.3 Å away from it.", "At a charge of +2 the defect can capture an electron from the conduction-band bottom, which frees 2.40 eV. The atoms then move, by 3.9 amu^½ Å in mass-weighted distance, and give 1.15 eV to phonons, so the emission peaks at 1.25 eV. Of that relaxation, 0.37 eV is the correction for the cell's size, mostly for the ions' polarisation beyond it. The motion and its forces are only those within the cell. By the forces that set off that motion, the phonons' mean energy is 47 meV, and so the Huang–Rhys factor is 24. That makes the band 0.55 eV wide at half its height in the cold, and 0.64 eV at 300 K. The two states' parabolas cross 0.34 eV up, which is the classical barrier to capture without light. Any error in HSE06's gap passes into these energies. This capture is at the level (+2/+1), 2.23 eV above the valence-band top and 2.40 eV below the conduction-band bottom. That isn't among the levels above, since the state at a charge of +2 misses being stable by 0.22 eV where it comes nearest. In that state, with one unpaired electron and 50% of the atoms' spin on one Ga, it has 3 O at 1.83 to 1.94 Å, and one Ga atom has moved 1.3 Å away from it. Stiff modes rule the phonons' mean energy, so the Huang–Rhys factor is a lower bound. In our tests in GaN, this method's emission peaks were 0.15 to 0.9 eV too low.", "At a charge of +3 at least one starting structure didn't settle, or rearranged the whole cell, and is left out. No run was made at a negative charge, since the search stops where PBEsol shows no level of the defect's own for more electrons, so such a state isn't ruled out. No search was made for a distortion that traps its electron on the host's atoms, and one so light is taken to stay free.", "No charge more negative than +1 was calculated. The defect may rearrange again to take more carriers, so which of those are stable isn't known.", "These numbers aren't settled, and are only for information. With the Fermi level at the valence-band top, the formation energy came out at 2.60 eV at a charge of 0. Counted from the valence-band top, the runs put the level (+1/0) at 4.58 eV.", "O₂ is taken as no richer than at 1000 K and 1 bar, and all else is at 0 K. With the Fermi level less than 2.29 eV above the valence-band top its energy is below zero, so it would form until it had pushed the Fermi level back.", "The size correction reaches 1.9 eV in the first supercell, so the energy at a charge of +3 is less sure. Each charge's spin was chosen at a k-point that splits degenerate levels, and in PBEsol unless another came close there, so a higher one may be the true one. Only its likeliest places were calculated, so a lower one may have been missed. Only the nearest neighbours are listed, so longer bonds may be left out. HSE06 often makes so wide a gap too narrow, by a few tenths of an eV or, in the widest, by over 2 eV, so levels may lie further from one edge or both than is given, and one just inside the true gap may be missed. The edges' error also passes into the formation energies of charged states, and of those with a shallow or localised carrier."]}, "run_times": {"this_property": ["Our DFT code, r²SCAN single point (32 atoms, 24 k-points): 13 s on 4 vCPUs (Intel Xeon 6975P-C).", "Our DFT code, HSE06 single point with band energies (32 atoms, 12 k-points, bands at 7 k-points): 5.2 min on 16 vCPUs (AMD EPYC).", "Our DFT code, r²SCAN single point with band energies (32 atoms, 60 k-points, bands at 4 k-points): 36 s on 4 vCPUs (AMD EPYC 9R45).", "Our DFT code, r²SCAN DFPT Γ-point phonons, permittivity and Born charges with their ground state (32 atoms, 24 k-points, further k-points of its own for the field's response): 2.4 min on 16 vCPUs (AMD EPYC).", "pydefect, finite-size charge corrections, 60 runs: 2 to 4 s each on 4 vCPUs, summing to 2.8 min.", "Its runs, timed or not, include those on the perfect crystal, and any on an element, but not those behind its hull of competing phases."]}}